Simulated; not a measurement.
{"formula": "BaSrZn2F8", "space_group": "I-4", "property": "Seebeck coefficient against doping and temperature", "of": {"carriers": "electrons"}, "method": {"name": "Boltzmann equation at a constant relaxation time, on HSE06's bands with spin–orbit coupling, as our own script fitted them to its levels and r²SCAN's", "program": "The DFT code and BoltzTraP2 26.3.1", "known_error": "In our only tests with gaps over 1 eV in r²SCAN, on three oxides and TiCoSb, whose gaps reach 2.2 eV, it fell short of all 14 measured coefficients, typically by a third."}, "notes": ["BoltzTraP2 interpolated the bands from 76 k-points that symmetry leaves distinct, and misses further points near the edges by about 1 meV.", "Each mass is that of one parabolic band with as many electrons and the same conductivity or Seebeck coefficient.", "The values without an axis are for grains of all orientations side by side.", "While one sign of carrier conducts, the coefficient depends on how the relaxation time changes with energy, and not on its length. The second set of values has scattering in proportion to the density of states, which in doped crystals missed measurements by more, nearly always falling short, and sometimes had the wrong sign.", "The highest power factor is sought among the dopings of 10¹⁷ to 10²¹ per cm³ that give the coefficient the carriers' own sign, and leave the Fermi level within 0.5 eV of the gap.", "Doping only moves the Fermi level in the static crystal's bands, which is crude at 10²¹ per cm³. Phonon drag and polarons are left out, and whether the crystal can be so doped or so heated isn't calculated.", "The remaining notes are on the crystal's structure and ground state.", "The gap of a halide in r²SCAN is typically 25 to 35% too narrow, by our tests."], "caution": "Some of these results are doubtful; see the notes after them.", "values": {"net_doping_per_cm3": [1e+18, 1e+19, 1e+20, 1e+21], "seebeck_coefficient_microvolt_per_K": {"300 K": [-418, -226, -75, null], "600 K": [-507, -311, -133, null], "900 K": [-560, -363, -177, null]}, "seebeck_coefficient_with_scattering_by_density_of_states_microvolt_per_K": {"300 K": [-368, -183, -50, null], "600 K": [-459, -265, -97, null], "900 K": [-511, -315, -134, null]}, "seebeck_coefficient_by_axis_microvolt_per_K": {"a": {"300 K": [-418, -226, -74, null], "600 K": [-507, -311, -133, null], "900 K": [-560, -363, -176, null]}, "c": {"300 K": [-417, -226, -75, null], "600 K": [-507, -311, -134, null], "900 K": [-560, -363, -177, null]}}, "conductivity_over_relaxation_time_1e18_per_ohm_m_s": {"300 K": [0.05, 0.5, 4.9, null], "600 K": [0.049, 0.49, 4.8, null], "900 K": [0.048, 0.48, 4.7, null]}, "conductivity_over_relaxation_time_by_axis_1e18_per_ohm_m_s": {"a": {"300 K": [0.051, 0.51, 4.9, null], "600 K": [0.05, 0.5, 4.9, null], "900 K": [0.049, 0.49, 4.8, null]}, "c": {"300 K": [0.049, 0.49, 4.8, null], "600 K": [0.049, 0.48, 4.8, null], "900 K": [0.048, 0.47, 4.7, null]}}, "fermi_level_above_the_conduction_band_bottom_eV": {"300 K": [-0.06, 0.01, 0.14, null], "600 K": [-0.17, -0.05, 0.12, null], "900 K": [-0.31, -0.13, 0.09, null]}, "conductivity_mass_in_electron_masses": {"300 K": [0.56, 0.56, 0.57, null], "600 K": [0.57, 0.57, 0.58, null], "900 K": [0.58, 0.58, 0.59, null]}, "seebeck_mass_in_electron_masses": {"300 K": [0.55, 0.55, 0.55, null], "600 K": [0.55, 0.56, 0.56, null], "900 K": [0.56, 0.56, 0.56, null]}, "highest_power_factor_over_relaxation_time_1e10_W_per_m_K2_s": {"300 K": 3.1, "600 K": 8.6, "900 K": 15}, "doping_at_that_power_factor_per_cm3": {"300 K": 4e+19, "600 K": 1e+20, "900 K": 2e+20}, "seebeck_coefficient_at_that_power_factor_microvolt_per_K": {"300 K": -132, "600 K": -131, "900 K": -134}, "gap_of_these_bands_eV": 7.41}, "structure": {"cell": {"a": 5.549, "c": 12.07}, "sites": [["Ba", "2a", 0, 0, 0], ["Sr", "2c", 0, 0.5, 0.25], ["Zn", "2b", 0, 0, 0.5], ["Zn", "2d", 0, 0.5, 0.75], ["F", "8g", 0.1422, 0.2528, 0.4136], ["F", "8g", 0.1651, 0.751, 0.828]], "relaxed_in": "r²SCAN", "starting_structure": "a calculated one from the Alexandria database"}, "ground_state": {"method": "r²SCAN", "program": "dft", "energy_above_hull_meV_per_atom": 45, "magnetic_order": "none"}, "notes_on_the_results": {"notes": ["The bands are r²SCAN's, corrected by a fit to HSE06's own levels at 37 k-points. Near the edges the fit misses a point that is left out of it by about 6 meV, on average.", "The bands have a gap of 7.41 eV, against a gap of 5.73 eV in r²SCAN with spin–orbit coupling.", "Within 0.3 eV of their bottom, the conduction bands have minima at Γ (one valley).", "A null Seebeck coefficient at one doping is where the Fermi level would lie over 0.5 eV beyond the gap, which wasn't calculated."]}, "run_times": {"this_property": ["r²SCAN+SOC single point with band energies, 4 runs (12 atoms, 4×4×4 k-mesh): from 8 s (bands at 6 k-points) to 24 s (bands at 45 k-points) on 16 vCPUs (AMD EPYC), summing to 57 s.", "Gaussian-process model of a hybrid's correction to the bands, 3 runs: 2 s each on 4 vCPUs, summing to 6 s.", "HSE06+SOC single point with band energies, 2 runs (12 atoms, 3×3×3 k-mesh, light settings): 66 s (bands at 13 k-points) and 1.7 min (bands at 18 k-points) on 16 vCPUs (AMD EPYC).", "BoltzTraP2, band interpolation and Boltzmann transport (12 atoms, 28 bands, 76 irreducible k-points): 10 s on 4 vCPUs (AMD EPYC).", "BoltzTraP2, band interpolation and search for valleys (12 atoms, 28 bands, 76 irreducible k-points): 3 s on 4 vCPUs (AMD EPYC).", "Together these used 62 vCPU-minutes."]}}